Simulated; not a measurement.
{"formula": "CuNi3S8", "space_group": "R-3", "property": "orbital make-up of the electronic states", "method": {"name": "r²SCAN, with Löwdin's projections of the states", "program": "our DFT code", "known_error": "In our tests on 61 crystals, our DFT code and VASP agreed within 0.05 eV on a centre and 1 point on a share nine times in ten, but another choice of orbitals often changes a share by 10 to 60% of itself, and typically moves a centre by 0.1 eV, or by 0.3 for an early metal's d and 0.7 for a metal's p."}, "notes": ["Our DFT code projects the states on free atoms' orbitals, made orthogonal by Löwdin's method, and our own script averages over energy, so counts and shares are approximate.", "A shell's centre is the mean energy of the middle 80% of its filled states, over all its element's atoms, and its marks are the means around their 10% and 90% points. Its count includes its share of the bonds, so a formally empty shell has one too.", "Energies are from the Fermi level, and states are counted down to −12 eV, or −17 for S 3p. A shell may have gaps between its marks, so its centre is a mean and needn't be a level. Weight in a distant band can pull a mark far out, and the centre too.", "Densities of states are of both spins, and are converged to about 5%, except beside narrow peaks and in dips. Those at the Fermi level are averaged over about 0.1 eV, so beside a steep edge they take in its tail.", "The rest of the states lies in shells that aren't named, such as most elements' outer s, or in no orbital, as between the atoms. Most metals' empty p shells aren't projected on, so their neighbours' counts and shares take in part of that weight.", "The remaining notes are on the crystal's structure and ground state.", "Without a U, r²SCAN can turn an insulating sulfide or selenide with moments into a metal, as r²SCAN did GaV₄S₈ in our tests, though most such metals had no gap in HSE06 either.", "r²SCAN can give a metal moments that are too large, or that the real one lacks, and can choose the wrong order."], "caution": "The crystal's structure or ground state is in some doubt; see the notes after the results.", "values": {"filled_shells": {"Cu 3d": {"electrons_per_atom": 9.6, "centre_eV": -2.54, "lower_mark_eV": -4.2, "upper_mark_eV": -0.9}, "Ni 3d": {"electrons_per_atom": 8.5, "centre_eV": -3.07, "lower_mark_eV": -5.2, "upper_mark_eV": -1.8}, "S 3p": {"electrons_per_atom": 4.4, "centre_eV": -4.79, "lower_mark_eV": -8.3, "upper_mark_eV": -1.5}}, "states_at_the_fermi_level_per_eV_per_atom": 0.18, "mean_states_per_eV_per_atom_in_ranges_from_the_fermi_level": {"−1.5 to 0 eV": 0.41, "−0.3 to 0 eV": 0.24, "0 to 0.3 eV": 0.16, "0 to 1.5 eV": 0.37}, "shares_at_the_fermi_level_percent": {"S 3p": 61, "Cu 3d": 19, "Ni 3d": 16, "the rest": 5}, "states_at_the_fermi_level_per_eV_per_atom_of_its_element": {"Cu 3d": 0.4, "Ni 3d": 0.11, "S 3p": 0.16}}, "structure": {"cell": {"a": 8.074, "c": 9.856}, "sites": [["Cu", "3a", 0, 0, 0], ["Ni", "9e", 0.5, 0, 0], ["S", "6c", 0, 0, 0.3946], ["S", "18f", 0.027, 0.2665, 0.8664]], "relaxed_in": "r²SCAN", "starting_structure": "a calculated one from the Materials Project"}, "ground_state": {"method": "r²SCAN", "program": "our DFT code", "energy_above_hull_meV_per_atom": 5, "magnetic_order": "ferrimagnetic", "kind_of_order_is_decided_in_this_method": false}, "notes_on_the_results": {"notes": ["Within 1.5 eV of the Fermi level the density of states, per eV and atom and averaged over about 0.1 eV, is highest (0.69) at +0.80 eV. It stays above half of that from +0.48 to +1.18 eV. Within 1.5 eV of the Fermi level it is lowest (0.15) at +0.25 eV.", "The remaining notes are on the crystal's structure and ground state.", "The magnetic order is undecided, since most of the net moment is that of Ni spins, alone or in chains or layers, on which the other spins' couplings largely cancel, and no order was obtained that differs only in that these alternate.", "A non-collinear magnetic order, of which none was calculated, is likely to be lower.", "In its magnetic order, a distortion strains the crystal by up to 0.3%, which is averaged out in the structure that is given."]}, "run_times": {"this_property": ["Our DFT code, r²SCAN single point with density of states (12 atoms, 6×6×6 k-mesh, 12×12×12 k-mesh for the density of states, spin-polarised): 1.9 min on 16 vCPUs (AMD EPYC)."]}}